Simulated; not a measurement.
{"formula": "Ti2TaMo2", "space_group": "R-3m", "property": "electron–phonon coupling and superconductivity", "method": {"name": "An attempt at harmonic phonons and their coupling to the electrons by linear response in r²SCAN, without spin–orbit coupling, and then at the isotropic Eliashberg equations, with an assumed μ* of 0.13, the conventional value (arXiv:cond-mat/9604124), which we take at the phonons' root mean square energy", "program": "dft", "known_error": "In our tests on 39 superconductors it gave 0.3 to 5.5 times the measured transition temperature, and typically 1.3 times, on 20 its λ was typically 1.5 times the value inferred from experiment, and a few metals that hardly superconduct, or don't, got transitions of up to 12 K."}, "notes": ["The DFT code relaxed the crystal again in r²SCAN, where its volume is the same. Linear response gave its harmonic phonons and their coupling to the electrons, on a mesh that stands for a supercell 11 Å wide. The electrons' smearing of 0.4 eV, with which the phonons were calculated, can hide a weak charge-density wave. For the sums over the Fermi surface, the phonons and their coupling were interpolated onto a much denser mesh.", "Spin fluctuations are left out, and if they are strong here they would lower the transition, or remove it. Spin–orbit coupling is left out, which may matter with Ta."], "caution": "Some of these results are doubtful; see the notes after them.", "structure": {"cell": {"a": 4.505, "c": 14.006}, "sites": [["Ti", "6c", 0, 0, 0.2107], ["Ta", "3a", 0, 0, 0], ["Mo", "6c", 0, 0, 0.407]], "relaxed_in": "r²SCAN", "starting_structure": "a calculated one from the Alexandria database"}, "values": {"electron_phonon_coupling_lambda": null, "superconducting_temperature_K": null}, "ground_state": {"method": "r²SCAN", "program": "dft", "energy_above_hull_meV_per_atom": 0, "magnetic_order": "ferromagnetic", "kind_of_order_is_decided_in_this_method": false}, "notes_on_the_results": {"notes": ["No value is given. The ground state has moments, which a run in PBEsol didn't keep, and this calculation is of the crystal without them.", "The run's numbers follow all the same. They may be far off.", "Coupling: λ = 0.66, with 1.20 states per eV per atom at r²SCAN's Fermi level. The density of states is averaged over much less than 0.1 eV, and a mean over that range differs from it. The phonons that couple have a logarithmic mean of 19.1 meV and a root mean square of 21.6 meV, so λ⟨ω²⟩ = 308 meV². That product goes inversely as the mass of the atoms that move, so it weighs light atoms most, and compares the strength of scattering only between crystals of like masses. The highest phonon is 34.1 meV.", "Phonons under 21.4 meV give half of λ. By wavevector, the 44% of the zone that couples most strongly gives half. The three lowest of the 15 branches give 27%. By the atoms that move, Ti gives 0.23, Ta gives 0.16 and Mo gives 0.27.", "Transition: the isotropic Eliashberg equations give 4.5 K with an assumed repulsion of μ* = 0.13 at the phonons' root mean square energy, 6.4 K with 0.10 and 3.1 K with 0.16. McMillan's formula gives 4.9 K, and Allen and Dynes's 5.1 K.", "The anisotropic equations, which let the gap vary over the Fermi surface as it can in a clean crystal, and follow the density of states away from the Fermi level, give 5.1 K. At a quarter of that temperature, the middle 90% of the states at the Fermi level have gaps of 0.64 to 0.95 meV, a spread of 40% of their mean.", "The coupling makes the electrons 1 + λ = 1.66 times as heavy, and with that their heat capacity over the temperature is γ = 23.43 mJ/(mol K²) per formula unit. The bands alone give a plasma energy of E = 4.0 eV and a Fermi speed of v = 0.29 × 10⁶ m/s, in the mean over directions. Without defects, the London penetration depth is then ħc√(1 + λ)/E = 63 nm. Mitrović's fit gives a superconducting gap of Δ = 0.703 meV for the isotropic transition, and so a coherence length of ħv/(πΔ(1 + λ)) = 52.2 nm.", "With an eighth of the points on the mesh for the Fermi surface, λ comes out within 1%, and the transition within 0.1 K. The full mesh's density of states is within 3% of the converged one. The phonons' own mesh wasn't refined. At q = (0, 0, 1.5) and q = (0.5, 0, 0.5) in the reciprocal axes of the cell that is given, where a distortion would double the primitive cell, the phonons are merely interpolated, so an instability there could be missed.", "The remaining notes are on the crystal's structure and ground state.", "The magnetic order is undecided, since the lowest states are too close to rank with confidence. DFT often gives a metal weak moments that the real one lacks, so this one's may not be real."]}, "run_times": {"this_property": ["r²SCAN single point, 2 runs (5 atoms): 4 s (100 k-points) and 11 s (11×11×11 k-mesh) on 4 vCPUs (Intel Xeon).", "r²SCAN relaxation (5 atoms, 448 k-points, 3 steps): 8 s on 4 vCPUs (Intel Xeon).", "r²SCAN DFPT electron–phonon coupling with its ground state, Boltzmann resistivity and Eliashberg equations (5 atoms, 432 k-points, 16-point q-mesh, 8,192-point fine k- and q-mesh): 28 min on 16 vCPUs (Intel Xeon).", "Together these used 7.5 vCPU-hours."]}}